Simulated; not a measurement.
{"formula": "Ti8O15", "space_group": "P1", "property": "effective masses", "method": {"name": "r²SCAN+U without spin–orbit coupling or phonons, as the bare bands' conductivity masses, averaged over each edge's carriers at 300 K", "program": "The DFT code and BoltzTraP2 26.3.1"}, "notes": ["A carrier's mass is the harmonic mean over directions.", "The distance to the next band is the least at one k-point, among the states within 0.1 eV of the edge.", "A density-of-states mass is that of one band with both spins which would hold as many carriers.", "The moments are held in their order, which a real crystal may have lost at 300 K. Another order, even of nearly the same energy, can halve or double a heavy mass.", "Values are capped at 50 mₑ. A heavier mass is only rough, and the interpolation's noise can make it far too light.", "These masses can depend strongly on the U, and with the same U two codes differed by a quarter in one of our tests. Real carriers in such a crystal may hop as small polarons, which are left out.", "Coordinates of k are in the reciprocal axes of the conventional cell.", "The remaining notes are on the crystal's structure and ground state.", "r²SCAN+U can choose the wrong magnetic order, or give one to a crystal that really has none.", "A U can give moments to a compound with one d electron that really has none, as it does the metal SrVO₃, and VO₂, whose ions really pair.", "With a U, an order of the d orbitals can distort a crystal far more than it really does."], "caution": "Some of these results are doubtful; see the notes after them.", "values": {"electron_mass_mₑ": 5.2, "electron_masses_by_direction_mₑ": {"at 13° from b": 3.8, "at 6° from a": 4.7, "normal to the ab plane": 10}, "electron_density_of_states_mass_mₑ": 3.5, "effective_density_of_conduction_states_at_300_K_per_cm3": 1.6e+20, "conduction_bottom_at": "zone-boundary point k = (0.5, 0, 0)", "distance_to_the_next_conduction_band_of_its_spin_eV": 0.0, "distance_to_the_conduction_bottom_of_the_other_spin_eV": 0.02, "hole_mass_mₑ": 19, "hole_masses_by_direction_mₑ": {"along b": 9.8, "at 12° from the normal to the bc plane": 22, "at 2° from the normal to the ab plane": "over 50"}, "hole_density_of_states_mass_mₑ": 6.1, "effective_density_of_valence_states_at_300_K_per_cm3": 3.8e+20, "valence_top_at": "zone-boundary point k = (0, 0.5, −0.5)", "distance_to_the_next_valence_band_of_its_spin_eV": 0.07, "distance_to_the_valence_top_of_the_other_spin_eV": 0.11}, "structure": {"cell": {"a": 5.552, "b": 7.137, "c": 13.462, "alpha": 100.9, "beta": 96.44, "gamma": 108.39}, "sites": [["Ti", "1a", 0, 0, 0], ["Ti", "1a", 0.0015, 0.4931, 0.9955], ["Ti", "1a", 0.0241, 0.128, 0.6143], ["Ti", "1a", 0.0391, 0.632, 0.6126], ["Ti", "1a", 0.087, 0.2581, 0.2276], ["Ti", "1a", 0.0903, 0.7544, 0.2246], ["Ti", "1a", 0.3439, 0.2128, 0.8686], ["Ti", "1a", 0.3518, 0.7226, 0.8676], ["Ti", "1a", 0.3688, 0.3347, 0.4853], ["Ti", "1a", 0.3853, 0.846, 0.4844], ["Ti", "1a", 0.6289, 0.3081, 0.1317], ["Ti", "1a", 0.6385, 0.8076, 0.1267], ["Ti", "1a", 0.6861, 0.4284, 0.7415], ["Ti", "1a", 0.6932, 0.9263, 0.743], ["Ti", "1a", 0.7183, 0.5571, 0.3597], ["Ti", "1a", 0.7216, 0.0554, 0.3549], ["O", "1a", 0.012, 0.1737, 0.4696], ["O", "1a", 0.0504, 0.4799, 0.1498], ["O", "1a", 0.0674, 0.1035, 0.7526], ["O", "1a", 0.078, 0.7028, 0.3551], ["O", "1a", 0.1013, 0.2699, 0.9566], ["O", "1a", 0.1277, 0.8872, 0.5681], ["O", "1a", 0.2629, 0.9638, 0.9147], ["O", "1a", 0.2751, 0.5843, 0.5241], ["O", "1a", 0.2915, 0.1724, 0.1242], ["O", "1a", 0.3176, 0.7456, 0.7308], ["O", "1a", 0.355, 0.3794, 0.3419], ["O", "1a", 0.371, 0.6821, 0.0173], ["O", "1a", 0.3942, 0.308, 0.6234], ["O", "1a", 0.4351, 0.8842, 0.2261], ["O", "1a", 0.4497, 0.4758, 0.8315], ["O", "1a", 0.4509, 0.093, 0.4377], ["O", "1a", 0.596, 0.1724, 0.7863], ["O", "1a", 0.6177, 0.7848, 0.3957], ["O", "1a", 0.6445, 0.35, 0.9974], ["O", "1a", 0.6639, 0.5845, 0.2007], ["O", "1a", 0.6695, 0.9621, 0.5964], ["O", "1a", 0.7087, 0.8839, 0.8898], ["O", "1a", 0.7396, 0.5051, 0.4898], ["O", "1a", 0.7675, 0.2995, 0.2804], ["O", "1a", 0.77, 0.0803, 0.1007], ["O", "1a", 0.7911, 0.6814, 0.6998], ["O", "1a", 0.9286, 0.3742, 0.6543], ["O", "1a", 0.9406, 0.7604, 0.0723], ["O", "1a", 0.9495, 0.9718, 0.255], ["O", "1a", 0.9831, 0.5527, 0.8659]], "relaxed_in": "r²SCAN+U (U = 1.4 eV on Ti)", "starting_structure": "a measured one from the Crystallography Open Database"}, "ground_state": {"method": "r²SCAN+U", "program": "dft", "energy_above_hull_meV_per_atom": 6, "magnetic_order": "ferrimagnetic", "kind_of_order_is_decided_in_this_method": false}, "notes_on_the_results": {"notes": ["Holes, whose edge lies at the zone-boundary point k = (0, 0.5, −0.5): 9.78 mₑ along b, 21.5 at 12° from the normal to the bc plane and 140 at 2° from the normal to the ab plane, with a harmonic mean of 19.2. Their density-of-states mass, that of one band with both spins which would hold as many carriers as all their valleys do, is 6.14 mₑ. At the edge's own wavevector, the next band of its spin lies 0.36 eV lower. Among the states within 0.1 eV of the edge, that vertical distance falls to about 0.07 eV. The other spin's edge lies about 0.11 eV lower.", "The gap of these bands, 0.50 eV, is well under HSE06's, 1.16, but HSE06 can overstate the gaps of such compounds, so either may be the nearer.", "The real crystal may be a metal, without these band edges.", "The remaining notes are on the crystal's structure and ground state.", "The crystal's relaxation began in space group P-1 with 46 atoms in the primitive cell, and didn't keep that symmetry.", "The magnetic order is undecided, since the runs disagree on how the lowest states rank.", "Against the structure on which the magnetic orders were first compared, the lowest one's relaxation shifts atoms by up to 0.06 Å."], "on_the_method": {"known_error": "We have no test on magnets or on bands as narrow as its electrons' and holes', whose masses depend strongly on the functional and the U, and whose real carriers often hop as small polarons."}}, "run_times": {"this_property": ["r²SCAN+U single point with band energies, 5 runs (46 atoms, 224 k-points, spin-polarised): from 39 min (bands at 305 k-points) to 64 min (bands at 62 k-points) on 16 vCPUs (AMD EPYC), summing to 4.3 h.", "BoltzTraP2, band interpolation and Boltzmann transport (46 atoms, 22 bands, 546 irreducible k-points): 10 s on 4 vCPUs (Intel Xeon).", "Together these used 69 vCPU-hours."]}}